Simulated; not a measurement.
{"formula": "LiGaH3", "space_group": "P2_1/c", "property": "electric field gradients and quadrupole couplings", "method": {"name": "r²SCAN", "program": "dft", "known_error": "In our tests on 74 crystals, 83 quadrupole couplings of various elements lay typically 10% from the measured ones, and within 25% four times in five, though small ones can be far off."}, "notes": ["The gradients are for atoms at rest. Vzz is the tensor's principal value of largest size. A coupling is the size of eQVzz/h, for the isotope's tabulated quadrupole moment Q (Stone, IAEA, INDC(NDS)-0833, 2021). A site's number counts its element's sites in the structure's order.", "Our tests had no ²H.", "The remaining notes are on the crystal's structure and ground state.", "The gap in r²SCAN is typically 20 to 30% too narrow, by our tests."], "caution": "Some of these results are doubtful; see the notes after them.", "structure": {"cell": {"a": 5.75, "b": 4.677, "c": 9.037, "beta": 105.1}, "sites": [["Li", "4e", 0.1566, 0.0696, 0.1733], ["Ga", "4e", 0.3316, 0.6228, 0.4163], ["H", "4e", 0.1315, 0.7293, 0.5009], ["H", "4e", 0.1536, 0.0688, 0.7838], ["H", "4e", 0.3996, 0.6092, 0.8281]], "relaxed_in": "r²SCAN", "starting_structure": "a calculated one from the Alexandria database"}, "values": {"sites": {"Li": {"Vzz_1e21_V_per_m2": 0.097, "asymmetry": 0.48, "isotope": "7Li", "quadrupole_coupling_size_MHz": 0.094, "highest_NQR_line_MHz": 0.049}, "Ga": {"Vzz_1e21_V_per_m2": 6.22, "asymmetry": 0.97, "Vzz_axis": "at 79° to the line to its nearest atom, an H", "isotope": "69Ga", "quadrupole_coupling_size_MHz": 25.7, "highest_NQR_line_MHz": 14.7}, "H1": {"Vzz_1e21_V_per_m2": 0.81, "asymmetry": 0.09, "isotope": "2H", "quadrupole_coupling_size_MHz": 0.056, "highest_NQR_line_MHz": 0.043}, "H2": {"Vzz_1e21_V_per_m2": 0.92, "asymmetry": 0.31, "isotope": "2H", "quadrupole_coupling_size_MHz": 0.064, "highest_NQR_line_MHz": 0.053}, "H3": {"Vzz_1e21_V_per_m2": 1.03, "asymmetry": 0.19, "isotope": "2H", "quadrupole_coupling_size_MHz": 0.071, "highest_NQR_line_MHz": 0.056}}}, "ground_state": {"method": "r²SCAN", "program": "dft", "energy_above_hull_meV_per_atom": 20, "magnetic_order": "none"}, "notes_on_the_results": {"notes": ["By Löwdin's projections, Ga's p orbital along the axis of Vzz holds 0.62 electrons, and the two across it 0.80 each on average. These counts move charge from anions to cations, so they compare only between sites with like neighbours, and to about 0.03 electron. In our tests an imbalance of under 0.2 electron followed the gradient poorly.", "Where the asymmetry is near 1, Vzz's sign and axis say little."]}, "run_times": {"this_property": ["r²SCAN single point with electric field gradients (20 atoms, 196 k-points): 2 s on 16 vCPUs (AMD EPYC).", "r²SCAN single point (20 atoms, 196 k-points): 9 s on 16 vCPUs (Intel Xeon).", "Together these used 2.9 vCPU-minutes."]}}